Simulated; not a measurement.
{"formula": "MgCrAu14", "space_group": "P4/mmm", "property": "orbital make-up of the electronic states", "method": {"name": "r²SCAN, with Löwdin's projections of the states", "program": "our DFT code", "known_error": "In our tests on 61 crystals, our DFT code and VASP agreed within 0.05 eV on a centre and 1 point on a share nine times in ten, but another choice of orbitals often changes a share by 10 to 60% of itself, and typically moves a centre by 0.1 eV, or by 0.3 for an early metal's d and 0.7 for a metal's p."}, "notes": ["Our DFT code projects the states on free atoms' orbitals, made orthogonal by Löwdin's method, and our own script averages over energy, so counts and shares are approximate.", "A shell's centre is the mean energy of the middle 80% of its filled states, over all its element's atoms, and its marks are the means around their 10% and 90% points. Its count includes its share of the bonds, so a formally empty shell has one too.", "Energies are from the Fermi level, and states are counted down to −12 eV, or −17 for Cr 3d. A shell may have gaps between its marks, so its centre is a mean and needn't be a level. Weight in a distant band can pull a mark far out, and the centre too.", "Densities of states are of both spins, and are converged to about 5%, except beside narrow peaks and in dips. Those at the Fermi level are averaged over about 0.1 eV, so beside a steep edge they take in its tail.", "These states are calculated without spin–orbit coupling, which would split Au 5d.", "The remaining notes are on the crystal's structure and ground state.", "r²SCAN puts the magnetic metals Cr, Fe and Co too low in energy beside many of their compounds, so one that has been made can seem unstable, most of all where that element is among its competing phases.", "r²SCAN can give a metal moments that are too large, or that the real one lacks, and can choose the wrong order."], "caution": "Some of these results are doubtful; see the notes after them.", "structure": {"cell": {"a": 5.787, "c": 8.288}, "sites": [["Mg", "1a", 0, 0, 0], ["Cr", "1c", 0.5, 0.5, 0], ["Au", "1b", 0, 0, 0.5], ["Au", "1d", 0.5, 0.5, 0.5], ["Au", "2e", 0, 0.5, 0.5], ["Au", "2f", 0, 0.5, 0], ["Au", "8r", 0.2501, 0.2501, 0.2446]], "relaxed_in": "r²SCAN", "starting_structure": "a calculated one from the Alexandria database"}, "values": {"filled_shells": {"Cr 3d": {"electrons_per_atom": 5.0, "centre_eV": -1.62, "lower_mark_eV": -4.9, "upper_mark_eV": -0.6}, "Au 5d": {"electrons_per_atom": 9.8, "centre_eV": -4.49, "lower_mark_eV": -6.4, "upper_mark_eV": -2.5}}, "states_at_the_fermi_level_per_eV_per_atom": 0.3, "mean_states_per_eV_per_atom_in_ranges_from_the_fermi_level": {"−1.5 to 0 eV": 0.4, "−0.3 to 0 eV": 0.31, "0 to 0.3 eV": 0.32, "0 to 1.5 eV": 0.29}, "shares_at_the_fermi_level_percent": {"Au 5d": 25, "Cr 3d": 12, "the rest": 63}, "states_at_the_fermi_level_per_eV_per_atom_of_its_element": {"Cr 3d": 0.57, "Au 5d": 0.085}}, "ground_state": {"method": "r²SCAN", "program": "our DFT code", "energy_above_hull_meV_per_atom": 11, "magnetic_order": "ferromagnetic"}, "notes_on_the_results": {"notes": ["Within 1.5 eV of the Fermi level the density of states, per eV and atom and averaged over about 0.1 eV, is highest (0.57) at −0.95 eV. Within 1.5 eV of the Fermi level it is lowest (0.26) at +1.00 eV.", "The rest of the states lies in shells that aren't named, such as most elements' outer s, or in no orbital, as between the atoms. At the Fermi level it is so large that the named shells are a poor description. Most metals' empty p shells aren't projected on, so their neighbours' counts and shares take in part of that weight."]}, "run_times": {"this_property": ["Our DFT code, r²SCAN single point with density of states, 2 runs (16 atoms, 1,152-point k-mesh for the density of states, spin-polarised): 77 s (567 k-points) and 2.6 min (180 k-points) on 16 vCPUs."]}}